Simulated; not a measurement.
{"formula": "La2Mg4PdPt", "space_group": "Amm2", "property": "electric field gradients and quadrupole couplings", "method": {"name": "r²SCAN", "program": "our DFT code", "known_error": "These runs use's own PAW data, which differ from the ground state's."}, "notes": ["The gradients are for atoms at rest. Vzz is the tensor's principal value of largest size. A coupling is the size of eQVzz/h, for the isotope's tabulated quadrupole moment Q (Stone, IAEA, INDC(NDS)-0833, 2021). A site's number counts its element's sites in the structure's order.", "Spin–orbit coupling is left out, which can move the gradients at and beside Pt. In our tests it moved some heavy elements' by next to nothing, and Bi's in Bi₂Se₃ by over half.", "We haven't compared a gradient at Pt with measurement, so the known error doesn't cover it."], "caution": "Some of these results are doubtful; see the notes after them.", "values": {"sites": {"La1": {"Vzz_1e21_V_per_m2": 6.33, "asymmetry": 0.24, "isotope": "139La", "quadrupole_coupling_size_MHz": 31.6, "highest_NQR_line_MHz": 6.72}, "La2": {"Vzz_1e21_V_per_m2": 7.18, "asymmetry": 0.39, "isotope": "139La", "quadrupole_coupling_size_MHz": 35.8, "highest_NQR_line_MHz": 7.54}, "Mg1": {"Vzz_1e21_V_per_m2": -0.84, "asymmetry": 0.42, "isotope": "25Mg", "quadrupole_coupling_size_MHz": 4.05, "highest_NQR_line_MHz": 1.18}, "Mg2": {"Vzz_1e21_V_per_m2": -0.63, "asymmetry": 0.94, "isotope": "25Mg", "quadrupole_coupling_size_MHz": 3.02, "highest_NQR_line_MHz": 0.806}, "Pd": {"Vzz_1e21_V_per_m2": 12.6, "asymmetry": 0.65, "isotope": "105Pd", "quadrupole_coupling_size_MHz": 201, "highest_NQR_line_MHz": 56.5}, "Pt": {"Vzz_1e21_V_per_m2": 31.0, "asymmetry": 0.63, "Vzz_axis": "along c (towards a neighbouring La)"}}}, "structure": {"cell": {"a": 8.344, "b": 4.327, "c": 10.465}, "sites": [["La", "2a", 0, 0, 0], ["La", "2b", 0.5, 0, 0.12], ["Mg", "4c", 0.1969, 0, 0.7142], ["Mg", "4c", 0.3061, 0, 0.4033], ["Pd", "2a", 0, 0, 0.2819], ["Pt", "2b", 0.5, 0, 0.834]], "relaxed_in": "r²SCAN", "starting_structure": "a calculated one from the Open Quantum Materials Database"}, "ground_state": {"method": "r²SCAN", "program": "our DFT code", "energy_above_hull_meV_per_atom": 1, "magnetic_order": "none"}, "notes_on_the_results": {"notes": ["By Löwdin's projections in our DFT code, Pt's d orbitals hold 9.27 electrons, and dxy + dx²−y² − (dxz + dyz)/2 − dz² is +0.07, with z along the axis of Vzz. These counts move charge from anions to cations, so they compare only between sites with like neighbours, and to about 0.03 electron. A positive imbalance makes Vzz more positive, but uneven p orbitals, which aren't counted, often outweigh it.", "The gradient at Pd and Pt is what is left of large parts that cancel. In our repeats of gradients over 0.3 × 10²¹ V/m² that passed our other checks, our DFT code's and VASP's sizes differed by over a quarter at 3 of 36 sites of Pd.", "At La1, La2, Mg1, Mg2 and Pd, a coarser mesh of k-points may change the gradient by up to a quarter, or by 0.04 × 10²¹ V/m² where it is small.", "Where the asymmetry is near 1, Vzz's sign and axis say little."]}, "run_times": {"this_property": ["Our DFT code, r²SCAN single point with electric field gradients (8 atoms, 2,160 k-points): 2.3 min on 4 vCPUs (Intel Xeon).", "Our DFT code, r²SCAN single point with electric field gradients on a coarser k-mesh as a check (8 atoms, 1,024 k-points): 3.2 min on 4 vCPUs (Intel Xeon).", "Our DFT code, r²SCAN single point (8 atoms, 480 k-points): 45 s on 4 vCPUs (AMD EPYC).", "Together these used 25 vCPU-minutes."]}}